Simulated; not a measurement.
{"what": "The passage of one Ru atom through monolayer GaS with no defect.", "series": ["Metals through monolayer GaS with no defect (the metal changes)", "Ru through openings in monolayer GaS (the opening changes)", "Ru through sheets with no defect (the sheet changes)"], "method": "Plane-wave PAW DFT in our DFT code, with a smooth cutoff about 450 eV, Gaussian smearing of 0.01 eV, a dipole correction and a search for lower electronic states at each minimum and top. Structures, and every value that names no other method, are from r²SCAN+rVV10 on Γ alone, at its own lattice constant. The values of HSE06+rVV10, rev-vdW-DF2, RPBE are single points at those structures, and not their own minima or saddles. HSE06's rVV10 has our DFT code's own fitted damping. RPBE has no dispersion. Each value under energies includes the change that r²SCAN+rVV10 gave on a Γ-centred 3×3 k-mesh. The periodic cell is neutral, with one guest, and the sheet free-standing, with no substrate, metal film or field. Energies are static, with no zero-point or thermal terms, and with collinear spin and no spin–orbit coupling.", "search": "The learned potential PET-MAD-S 1.6 proposed the structures: it dropped the atom on up to ten spots of each face (or of one, where they're alike) and put it at 16 random places in the sheet, all within 2.7 Å of the cell's middle, and relaxed 3 ways through, of which 1 had its minima relaxed in DFT. The minima and tops given here were then relaxed in r²SCAN+rVV10, with every atom free and the cell fixed, the tops by a climbing elastic band. The atom was also dropped on any of the usual sites that those lacked in r²SCAN+rVV10 itself. The path is the lowest over all those hops, which may be joined through copies by symmetry. Hops that looked far lower than the highest weren't climbed. No path was tried on which the atom stays behind in place of one of the sheet's, so a lower route may exist.", "lab_check": "The barriers are unchecked, as we found no measured one for a metal's passage through a known opening. Against related measurements, mostly on supported sheets or bulk crystals, r²SCAN+rVV10 missed two of our marks. Taking a top under the free atom's energy plus 0.3 eV as passable, it gave 4 of 5 reported outcomes (3 of them inferred with DFT's help), but not the only one that was blocked, Au at bilayer silica. For K on graphene it gave a binding 46% (0.46 eV) stronger, and a height just over 7% lower, than those on graphite, against marks of 25% and 7%. It met our marks on 6 bond lengths in graphene's holes (1.2% off on average; 4 are EXAFS fits of N-doped carbon powders) and on adatoms' sites and magnetism (5 of 6 right, but not Co's site).", "known_errors": "The search can miss a lower path or minimum. A second one, with other random starts and twice the effort, moved 5 of 58 random cases' barriers by over 0.1 eV: one down by 0.4 eV (53%), and four up by 8 to 14%. Another learned potential led DFT to a barrier over 0.1 eV lower in 2 of 27 (by 4 to 5%), and to such a deeper minimum in 1 of 28 (by 7% of its binding). Cells about twice as large moved 10 barriers by 0.05 eV on average (1.5% of their mean, but 45% of the smallest), and their binding energies by up to 7%, though the cases that depend most on the k-mesh weren't among them. In 4 cases VASP, on the same structures, differed by up to 0.02 eV in the barrier (at most 8%) and up to 0.13 eV in the binding energy (29% of that one).", "definitions": "A minimum counts if the guest has pulled none of the sheet's atoms from its place, or else only where no other was found. A landing is the lowest such one that an atom dropped from that side relaxed into, which can lie within the sheet, or at which the proposed paths stopped at over 2.8 Å from the middle on that side, if the way from there has the same top. A barrier is the path's top over that landing, so it leaves out the energy to get away again afterwards. The binding energy is the free atom's and the empty sheet's, less that of the deepest minimum that counts, which needn't lie on the path. A height is over the sheet's middle plane, as that lies about the atom. The solid metal is hcp Ru. An atom is out of its place if it has lost over half of its bonds or, except at a landing, if the guest has taken its site. Such exchanges weren't searched for, and can lie much deeper.", "empty_sheet": {"cell": "Ga32S32", "unstrained_lattice_constant_A": 3.577, "faces_are_alike": true, "widest_straight_channel_radius_to_the_nuclei_A": 2.06, "cell_moment_muB": {"r²SCAN+rVV10": 0.0, "HSE06+rVV10": 0.0, "rev-vdW-DF2": 0.0, "RPBE": 0.0}, "highest_filled_and_lowest_empty_level_from_the_upper_vacuum_eV": {"r²SCAN+rVV10": [-6.58, -3.68], "HSE06+rVV10": [-6.94, -3.62]}}, "free_atom_moment_muB": {"r²SCAN+rVV10": 4.0, "HSE06+rVV10": 4.0, "rev-vdW-DF2": 4.0, "RPBE": 4.0}, "outcome": "A trap lies on the path, out of which the atom has to climb about 2.3 eV in r²SCAN+rVV10, more than the barrier from above. The highest hop stays outside the sheet, on one face, so the crossing itself is easier than the barrier.", "energies": {"barrier_from_above_eV": {"r²SCAN+rVV10": 0.04, "HSE06+rVV10": 0.03, "rev-vdW-DF2": 0.12, "RPBE": 0.1}, "binding_energy_eV": {"r²SCAN+rVV10": 4.9, "HSE06+rVV10": 4.75, "rev-vdW-DF2": 5.29, "RPBE": 4.19}, "top_over_the_free_atom_eV": {"r²SCAN+rVV10": -1.46, "HSE06+rVV10": -1.25, "rev-vdW-DF2": -1.86, "RPBE": -1.08}, "top_over_the_deepest_minimum_eV": {"r²SCAN+rVV10": 3.44, "HSE06+rVV10": 3.5, "rev-vdW-DF2": 3.43, "RPBE": 3.11}, "deepest_minimum_over_the_solid_metal_eV": {"r²SCAN+rVV10": 1.77}, "top_over_the_solid_metal_eV": {"r²SCAN+rVV10": 5.21}}, "agreement": {"barrier_from_above": "The 4 functionals span 0.09 eV, and agree on the sign.", "binding_energy": "The 4 functionals span 1.10 eV (22% of r²SCAN+rVV10's value), and agree on the sign.", "top_over_the_free_atom": "The 4 functionals span 0.78 eV (53% of r²SCAN+rVV10's value), and agree on the sign."}, "landing_from_above": {"height_A": 3.85, "nearest_neighbours_A": {"S": [2.42, 2.43, 2.43]}, "guest_hirshfeld_moment_muB": 1.7, "guest_bader_charge_e": 0.32, "largest_move_of_a_sheet_atom_A": 0.17, "cell_moment_muB": {"r²SCAN+rVV10": 2.0, "HSE06+rVV10": 2.0, "rev-vdW-DF2": 2.0, "RPBE": 2.0}, "highest_filled_and_lowest_empty_level_from_the_upper_vacuum_eV": {"r²SCAN+rVV10": [-4.52, -3.49], "HSE06+rVV10": [-4.83, -3.47]}}, "deepest_minimum": {"height_A": -0.0, "nearest_neighbours_A": {"Ga": [2.46, 2.46, 2.46, 2.46, 2.46, 2.46], "S": [2.53, 2.53]}, "guest_hirshfeld_moment_muB": 0.0, "guest_bader_charge_e": -0.54, "largest_move_of_a_sheet_atom_A": 0.24, "cell_moment_muB": {"r²SCAN+rVV10": 0.0, "HSE06+rVV10": 0.0, "rev-vdW-DF2": 0.0, "RPBE": 0.0}, "highest_filled_and_lowest_empty_level_from_the_upper_vacuum_eV": {"r²SCAN+rVV10": [-5.8, -4.51], "HSE06+rVV10": [-6.21, -4.28]}}, "top_of_the_path": {"height_A": 3.85, "nearest_neighbours_A": {"S": [2.34, 2.35]}, "guest_hirshfeld_moment_muB": 1.75, "guest_bader_charge_e": 0.3, "largest_move_of_a_sheet_atom_A": 0.14, "cell_moment_muB": {"r²SCAN+rVV10": 2.0, "HSE06+rVV10": 2.0, "rev-vdW-DF2": 2.0, "RPBE": 2.0}, "highest_filled_and_lowest_empty_level_from_the_upper_vacuum_eV": {"r²SCAN+rVV10": [-4.43, -3.49], "HSE06+rVV10": [-4.83, -3.46]}, "energy_of_bending_the_sheet_alone_eV": 0.2}, "path": {"about": "From above to below, in r²SCAN+rVV10, without the finer mesh. Energies count from the landing from above, and the images' include the smearing's entropy.", "steps": [{"minimum_eV": 0.0, "height_A": 3.85, "nearest_neighbours_A": {"S": [2.42, 2.43, 2.43]}}, {"hop": "climbed", "top_eV": 0.04, "images_height_A": [3.85, 3.85, 3.09, 2.56, 2.6], "images_eV": [0.0, 0.04, -0.82, -1.28, -1.37], "images_cell_moment_muB": [2.0, 2.0, 2.0, 0.0, 0.0]}, {"minimum_eV": -1.37, "height_A": 2.6, "nearest_neighbours_A": {"S": [2.12, 2.49, 2.49], "Ga": [2.37, 2.37]}}, {"hop": "climbed", "top_eV": -0.29, "images_height_A": [2.6, 1.61, 0.49, 0.39, 0.0, 0.3, 0.02, 0.44], "images_eV": [-1.37, -0.29, -1.58, -1.95, -2.26, -1.99, -2.24, -2.08], "images_cell_moment_muB": [0.0, 2.0, 2.0, 0.0, 0.0, 0.0, 0.0, 0.0], "its_dips_relaxed": [{"minimum_eV": -2.26, "height_A": -0.0, "nearest_neighbours_A": {"Ga": [2.43, 2.43, 2.44, 2.44, 2.47, 2.47], "S": [2.7, 2.7]}}, {"minimum_eV": -2.26, "height_A": -0.0, "nearest_neighbours_A": {"Ga": [2.43, 2.43, 2.43, 2.43, 2.47, 2.47], "S": [2.7, 2.71]}}]}, {"minimum_eV": -2.08, "height_A": 0.44, "nearest_neighbours_A": {"Ga": [2.37, 2.37, 2.4, 2.47, 2.48, 2.71], "S": [2.69, 2.69]}}, {"hop": "climbed", "top_eV": -0.29, "images_height_A": [0.44, 0.07, -0.3, -0.3, -0.37, -0.65, -1.6, -2.23, -2.6], "images_eV": [-2.08, -2.2, -1.99, -1.99, -1.97, -1.32, -0.29, -0.72, -1.37], "images_cell_moment_muB": [0.0, 0.0, 0.0, 0.0, 0.0, 2.0, 2.0, 0.0, 0.0], "its_dips_relaxed": [{"minimum_eV": -2.26, "height_A": -0.0, "nearest_neighbours_A": {"Ga": [2.43, 2.43, 2.43, 2.43, 2.47, 2.47], "S": [2.7, 2.7]}}]}, {"minimum_eV": -1.37, "height_A": -2.6, "nearest_neighbours_A": {"S": [2.12, 2.49, 2.49], "Ga": [2.37, 2.37]}}, {"hop": "climbed", "top_eV": 0.04, "images_height_A": [-2.6, -2.56, -3.16, -3.85, -3.85], "images_eV": [-1.37, -1.17, -0.82, 0.04, 0.0], "images_cell_moment_muB": [0.0, 2.0, 2.0, 2.0, 2.0]}, {"minimum_eV": 0.0, "height_A": -3.85, "nearest_neighbours_A": {"S": [2.42, 2.43, 2.43]}}]}, "structures": {"about": "Cartesian positions in Å, from r²SCAN+rVV10, of the guest and of 24 of the sheet's atoms about its way.", "cell": [[14.308, 0.0, 0.0], [-7.154, 12.391, 0.0], [0.0, 0.0, 19.0]], "empty": ["Ga 0.00 2.07 1.22", "Ga 0.00 2.07 -1.22", "S 1.79 1.03 2.29", "S 1.79 1.03 -2.29", "S 0.00 4.13 2.29", "S 0.00 4.13 -2.29", "Ga 1.79 -1.03 1.22", "Ga 1.79 -1.03 -1.22", "S 3.58 -2.07 2.29", "S 3.58 -2.07 -2.29", "Ga 3.58 2.07 1.22", "Ga 3.58 2.07 -1.22", "S -3.58 -2.07 2.29", "S -3.58 -2.07 -2.29", "Ga -3.58 2.07 1.22", "Ga -3.58 2.07 -1.22", "S -1.79 1.03 2.29", "S -1.79 1.03 -2.29", "Ga 0.00 -4.13 1.22", "Ga 0.00 -4.13 -1.22", "Ga -1.79 -1.03 1.22", "Ga -1.79 -1.03 -1.22", "S 0.00 -2.07 2.29", "S 0.00 -2.06 -2.29"], "landing_from_above": ["Ru 0.00 0.00 3.78", "Ga 0.00 2.10 1.10", "Ga 0.00 2.09 -1.34", "S 1.64 0.95 2.27", "S 1.82 1.05 -2.36", "S 0.00 4.11 2.28", "S 0.00 4.17 -2.35", "Ga 1.82 -1.05 1.10", "Ga 1.81 -1.04 -1.34", "S 3.56 -2.06 2.28", "S 3.61 -2.09 -2.36", "Ga 3.54 2.04 1.30", "Ga 3.56 2.06 -1.17", "S -3.56 -2.06 2.28", "S -3.62 -2.09 -2.36", "Ga -3.54 2.04 1.30", "Ga -3.56 2.05 -1.17", "S -1.64 0.95 2.27", "S -1.81 1.05 -2.36", "Ga 0.00 -4.09 1.30", "Ga 0.00 -4.11 -1.17", "Ga -1.82 -1.05 1.10", "Ga -1.81 -1.04 -1.34", "S 0.00 -1.90 2.27", "S 0.00 -2.10 -2.36"], "deepest_minimum": ["Ru 1.79 1.03 0.00", "Ga 0.00 2.06 1.33", "Ga 0.00 2.06 -1.33", "S 1.79 1.03 2.53", "S 1.79 1.03 -2.53", "S -0.02 4.16 2.32", "S -0.02 4.15 -2.32", "Ga 1.79 -1.03 1.33", "Ga 1.79 -1.03 -1.33", "S 3.59 -2.09 2.32", "S 3.59 -2.09 -2.32", "Ga 3.58 2.06 1.33", "Ga 3.58 2.07 -1.33", "S -3.57 -2.06 2.28", "S -3.57 -2.06 -2.28", "Ga -3.58 2.07 1.22", "Ga -3.58 2.07 -1.22", "S -1.82 1.03 2.32", "S -1.82 1.03 -2.32", "Ga 0.00 -4.14 1.22", "Ga 0.00 -4.14 -1.22", "Ga -1.77 -1.02 1.22", "Ga -1.77 -1.02 -1.22", "S -0.01 -2.09 2.32", "S -0.01 -2.09 -2.32"], "top_of_the_path": ["Ru -0.41 -0.24 3.79", "Ga 0.01 2.10 1.13", "Ga 0.02 2.08 -1.30", "S 1.69 0.97 2.30", "S 1.81 1.05 -2.36", "S 0.01 4.12 2.28", "S 0.00 4.16 -2.33", "Ga 1.82 -1.04 1.13", "Ga 1.81 -1.02 -1.30", "S 3.57 -2.06 2.28", "S 3.61 -2.08 -2.33", "Ga 3.54 2.04 1.27", "Ga 3.56 2.06 -1.19", "S -3.56 -2.05 2.29", "S -3.61 -2.09 -2.36", "Ga -3.57 2.05 1.28", "Ga -3.57 2.06 -1.18", "S -1.68 0.97 2.24", "S -1.80 1.05 -2.33", "Ga 0.00 -4.12 1.28", "Ga 0.00 -4.12 -1.18", "Ga -1.83 -1.05 1.11", "Ga -1.81 -1.05 -1.32", "S 0.00 -1.94 2.24", "S 0.01 -2.09 -2.33"]}, "run_times": ["relaxation with r²SCAN+rVV10 in our DFT code (4 atoms): 8 s on 8 vCPUs (AMD EPYC).", "starting structures, relaxed by the learned potential PET-MAD-S 1.6 (64 atoms): 28 s on 4 vCPUs (AMD EPYC).", "r²SCAN+rVV10 relaxations in our DFT code, with searches for lower electronic states, 14 runs (64 to 65 atoms): 24 to 373 s each on 16 vCPUs (AMD EPYC).", "a search for resting places and paths, by the learned potential PET-MAD-S 1.6 (65 atoms): 450 s on 8 vCPUs (Intel Xeon).", "r²SCAN+rVV10 climbing elastic band in our DFT code, with a search for lower electronic states at its top, 6 runs (65 atoms): 500 to 2,235 s each on 16 vCPUs (AMD EPYC).", "single points in our DFT code, with searches for lower electronic states, by r²SCAN+rVV10, rev-vdW-DF2, RPBE, 5 runs (1 to 65 atoms): 30 to 258 s each on 16 vCPUs (AMD EPYC).", "HSE06+rVV10 single point in our DFT code, started from r²SCAN+rVV10's, with searches for lower electronic states, 5 runs (1 to 65 atoms): 21 to 29 s each on one H200.", "single points in our DFT code, with searches for lower electronic states, by r²SCAN+rVV10 (64 atoms): 18 s on 16 vCPUs (AMD EPYC).", "r²SCAN+rVV10 relaxation of the solid metal in our DFT code (2 atoms): 10 s on 8 vCPUs (AMD EPYC)."]}